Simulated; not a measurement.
{"formula": "C10H12CdN4O4", "space_group": "P-1", "property": "surface energy and band edges", "of": {"face": "(0 1 0)", "termination": "H, with C at 1.02 Å, 2 H at 1.15 Å and C at 1.95 Å beneath it as cut"}, "method": {"name": "r²SCAN+rVV10 on a slab, with HSE06 for the band edges that are marked so", "program": "dft", "known_error": "In our tests on ten faces, ionisation energies were on average 0.4 eV off in HSE06 and 0.8 in r²SCAN, and up to 1.1 and 1.7 too low (MgO), and seven faces' affinities 0.3 and 0.4 eV off on average, and up to 0.9 and 1.2; the surface energy is untested."}, "notes": ["Layers, chains or molecules can stay where they began, with forces under the limit, so the outer atoms' moves are unsure.", "The cut isn't flat, but goes round some atoms.", "The cut breaks no bond between nearest neighbours.", "The slab is bare and stoichiometric. A learned potential (PET-OMat) chose its cut, and r²SCAN+rVV10 relaxed it from the crystal's own positions, with its middle held. A reconstruction may have been missed.", "The remaining notes are on the crystal's structure and ground state.", "The gap in r²SCAN+rVV10 is typically 20 to 30% too narrow, by our tests."], "caution": "Some of these results are doubtful; see the notes after them.", "structure": {"cell": {"a": 5.011, "b": 6.731, "c": 10.36, "alpha": 74.21, "beta": 84.81, "gamma": 68.72}, "sites": [["Cd", "1a", 0, 0, 0], ["C", "2i", 0.0427, 0.0159, 0.4304], ["C", "2i", 0.0324, 0.0615, 0.669], ["C", "2i", 0.2157, 0.133, 0.3636], ["C", "2i", 0.3647, 0.319, 0.9058], ["C", "2i", 0.456, 0.4723, 0.7907], ["O", "2i", 0.133, 0.2934, 0.8931], ["O", "2i", 0.4786, 0.7725, 0.9891], ["N", "2i", 0.0842, 0.0047, 0.2141], ["N", "2i", 0.2334, 0.1225, 0.2355], ["H", "2i", 0.1632, 0.1607, 0.6626], ["H", "2i", 0.3289, 0.6403, 0.7959], ["H", "2i", 0.3246, 0.2211, 0.3983], ["H", "2i", 0.3483, 0.1813, 0.1542], ["H", "2i", 0.3183, 0.5534, 0.2013], ["H", "2i", 0.5922, 0.5469, 0.3049]], "relaxed_in": "r²SCAN+rVV10", "starting_structure": "a measured one from the Crystallography Open Database", "slab": {"atoms": 93, "thickness_A": 18.2, "surface_cell": {"a": 5.01, "b": 10.36, "gamma": 95.2}}}, "values": {"surface_energy_J_per_m2": null, "ionisation_energy_eV": 5.76, "electron_affinity_eV": 1.64, "ionisation_energy_hse06_eV": 6.17, "electron_affinity_hse06_eV": 1.24, "gap_at_face_eV": 4.12, "tensile_surface_stress_averaged_over_directions_N_per_m": 0.1, "outer_atoms_move_out_from_slab_middle_A": {"H": 0.08}}, "ground_state": {"method": "r²SCAN+rVV10", "program": "dft", "energy_above_hull_meV_per_atom": 179, "magnetic_order": "none"}, "notes_on_the_results": {"notes": ["Relaxed in a learned potential, the crystal would itself distort in this face's cell. That may have lowered the surface energy by up to 0.02 J/m², so it isn't given as a value. The slab's free planes may have distorted too, so its other values are less sure.", "The remaining notes are on the crystal's structure and ground state.", "Its volume ends 7% smaller and its cell's b ends 7% shorter than in the measured structure from which it began. The calculation leaves out thermal and zero-point expansion."]}, "run_times": {"this_property": ["The learned potential PET-OMat, first guess at the structure, which DFT may not use (31 atoms): 24 s on 4 vCPUs (AMD EPYC).", "The learned potential PET-OMat, screening and relaxations of candidate slabs, 4 runs: from 6.8 min (at most 128 atoms, 1 face) to 22 min (at most 128 atoms, 13 faces) on 16 vCPUs, summing to 43 min.", "r²SCAN+rVV10 relaxation in a fixed cell, 6 runs (cell with vacuum): from 35 s (93 atoms, 8 k-points, 6 steps) to 5.7 min (155 atoms, 8 k-points, 26 steps) on 16 vCPUs, summing to 15 min.", "r²SCAN+rVV10 single point, 14 runs: from 6 s (31 atoms, 36 k-points) to 52 s (155 atoms, 6 k-points, cell with vacuum) on 16 vCPUs (AMD EPYC), summing to 5.8 min.", "r²SCAN+rVV10 single point with band energies, 4 runs: from 6 s (31 atoms, 24 k-points, bands at 1 k-point) to 2.7 min (155 atoms, 8 k-points, bands at 22 k-points, cell with vacuum) on 16 vCPUs, summing to 5.6 min.", "HSE06 single point with band energies (31 atoms, 24 k-points, bands at 1 k-point): 20 s on 16 vCPUs (AMD EPYC).", "HSE06 single point, 3 runs (cell with vacuum): from 56 s (62 atoms, 6 k-points) to 63 s (93 atoms, 3 k-points) on 16 vCPUs (AMD EPYC), summing to 3.0 min.", "Together these used 20 vCPU-hours.", "These runs were for 3 cuts of its faces together."]}}